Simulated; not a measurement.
{"reaction": "Cu(hfac)2(PH3) → Cu(hfac)2 + PH3", "what": "Loss of PH3 from bis(hexafluoroacetylacetonato)(phosphine)copper as a neutral molecule, in the gas", "ligands": {"hfac": "hexafluoroacetylacetonato", "PH3": "phosphine"}, "about": "Each species is calculated as one uncharged molecule in vacuum, in its lowest form found, whatever its form in a real solid, liquid or vapour. Molecules are chosen to fill series, and some have never been made.", "series": ["Loss of L from Cu(hfac)2L as a neutral molecule, in the gas"], "method": {"program": "The DFT code, in Gaussian basis sets, with all electrons and scalar relativity (X2C).", "structures": "Shapes, conformers and spins were searched with the learned potential OrbMol-v2. The lowest few of each spin were then relaxed in PBE0-D3(BJ), which also gave the harmonic vibrations. That used x2c-TZVPPall on C and H, and the energies' basis on other atoms.", "energies": "Single points on those structures, each with a search for lower electronic states, in x2c-TZVPPall (quadruple zeta from K on) with added diffuse functions, and with no counterpoise correction. Open shells are unrestricted, and so is a singlet where that lowers it. Each species has the spin that is lowest in ωB97M-V, which is the main method. ωB97M(2) is a double hybrid. Its second-order term can fail badly for a partly filled d shell, above all in the first row.", "thermal_terms": "An ideal gas at 1 bar, of rigid rotors with PBE0-D3(BJ)'s unscaled harmonic vibrations. The entropy of modes under about 100 cm⁻¹ is damped by Grimme's formula. Only one conformer counts, so entropies and free energies of floppy molecules are rough. All the methods share these terms, and the spin–orbit shift.", "charges_and_bond_orders": "Intrinsic charges and spin populations come from the DFT code's own form of intrinsic atomic orbitals, and bond orders are Wiberg–Mayer indices in similar orbitals.", "spin_orbit_coupling": "Only degenerate radicals' first-order lowering is counted, from their PBE0 orbitals, or for a free atom from the DFT code's built-in PBE atom."}, "check_against_measurements": "On 25 measured binding enthalpies of neutral ligands (mostly CO on transition metals, and amines and ethers on group 13), ωB97M-V is off by a mean of 13 kJ/mol (12%), and misses the marks that were set beforehand. Its changes between like molecules are 52% off, and 23 of the 27 clear ones have the right sign. The other methods' mean errors are PBE0-D3(BJ) 14% (a miss), r²SCAN-D4 17% (a miss), ωB97M(2) 27% (a miss), CCSD(T) 9.9% on 18. CCSD(T)'s leaves out 2 cases with a free Cu atom or opposed spins, withheld by a rule made after this check showed that such values can be far off.", "check_of_the_search": "Of 139 random reactions that were searched again, with 2.5 times the effort and other random starts, 0 of 263 species and 2 of 32 saddles came out over 4 kJ/mol lower. The largest fall in a barrier was 41 kJ/mol (13%). The reaction enthalpies moved by a mean of 0.1 kJ/mol (0.04%). That leaves out 1 whose repeat hadn't ended.", "products_less_reactants": {"enthalpy_at_298_K_kJ_per_mol": {"ωB97M-V": 25.8, "PBE0-D3(BJ)": 28.0, "r²SCAN-D4": 27.0, "ωB97M(2)": 25.8}, "agreement": "The 4 values agree on its sign. They span 2 kJ/mol, or 8% of ωB97M-V's.", "its_parts_kJ_per_mol": {"ωB97M-V electronic energy": 31.1, "spin–orbit shift": 0.0, "PBE0-D3(BJ) zero-point energy": -2.9, "heating to 298 K": -2.4}, "PBE0-D3(BJ)_entropy_at_298_K_J_per_mol_K": 109, "ωB97M-V_Gibbs_energy_at_1_bar_kJ_per_mol": {"298 K": -7, "500 K": -32, "700 K": -56}, "D3(BJ)_dispersion's_part_of_PBE0's_value_kJ_per_mol": 15.3}, "the_broken_bond_in_PBE0-D3(BJ)": {"ligand": "PH3", "distances_Å": {"Cu–P": 2.787}, "bond_order": 0.12, "relaxed_force_constant_N_per_m": 13, "ligand's_intrinsic_charge_e": 0.05, "ligand's_Bader_charge_e": 0.09, "electronic_energy_to_part_the_unrelaxed_fragments_kJ_per_mol": 40, "their_relaxation_afterwards_kJ_per_mol": {"the rest": -6, "the ligand": -1}}, "ceilings_on_the_rate": {"method": "A rough ceiling, as no path was searched: the equilibrium constant, times the rate at which the two products would rejoin if every collision of hard spheres 5 Å across did so, and at most kT/h. A barrier to rejoining, a change of spin or the need to line up makes the real rate lower, perhaps by powers of ten. It's the forward rate alone, in the high-pressure limit, so a small molecule at a reactor's pressure can be far slower, and a surface far faster. The rates aren't checked against measurements, and an error of 10 kJ/mol changes one 8-fold at 300 °C. The methods share their entropies, whose error can be tenfold too, and isn't in the spread.", "200 °C": {"log10_of_the_rate_per_s": {"ωB97M-V": 12.9, "PBE0-D3(BJ)": 12.7, "r²SCAN-D4": 12.8, "ωB97M(2)": 12.9}, "spread_across_methods_in_powers_of_ten": 0.2, "in_ωB97M-V": {"set_by": "the products' parting", "ΔH_kJ_per_mol": 23, "log10_of_the_prefactor_of_exp(−ΔH/RT)_per_s": 15.5}}, "300 °C": "In every method it's at the cap that kT/h sets, 10^13.1 per s, so the energies don't limit it.", "400 °C": "In every method it's at the cap that kT/h sets, 10^13.1 per s, so the energies don't limit it."}, "species": [{"species": "Cu(hfac)2(PH3)", "name": "bis(hexafluoroacetylacetonato)(phosphine)copper", "formula": "C10H5CuF12O4P", "spin": "doublet", "⟨S²⟩_in_ωB97M-V": 0.752, "starts_relaxed": {"by the learned potential": 48, "by DFT, until clearly higher": 4}, "in_PBE0-D3(BJ)": {"bonds_to_the_centre": [{"ligand": "hfac", "count": 2, "binds": "by 2 of its 2 possible donor atoms", "distances_Å": {"Cu–O": [1.933, 1.934]}, "sum_of_those_bonds'_orders": 0.53, "ligand's_intrinsic_charge_e": -0.67}, {"ligand": "PH3", "count": 1, "distances_Å": {"Cu–P": 2.787}, "bond_order": 0.12, "relaxed_force_constant_N_per_m": 13, "ligand's_intrinsic_charge_e": 0.05}], "angles_degrees": {"O–Cu–O": [87, 92, 172], "O–Cu–P": [93, 94, 95]}, "centre's_charge_e": {"intrinsic": 1.3, "Bader": 1.26}, "centre's_intrinsic_spin_population": 0.71, "dipole_moment_D": 2.28, "highest_filled_level_eV": -7.91, "orbital_gap_eV": 4.71, "zero_point_energy_kJ_per_mol": 422.0, "entropy_at_298_K_J_per_mol_K": 816, "strongest_harmonic_infrared_bands_[cm⁻¹,km/mol]": [[1206, 991], [1239, 1038], [1279, 939], [1554, 402], [1702, 896]], "atoms_Å": "Cu 0.000 0.000 0.000; F -2.489 -3.835 0.214; C -2.587 -3.066 1.299; F -1.828 -3.592 2.255; F -3.855 -3.101 1.713; C -2.116 -1.639 0.970; O -0.923 -1.590 0.597; C -3.016 -0.588 1.104; C -2.619 0.721 0.850; C -3.639 1.856 1.044; F -3.854 2.469 -0.120; F -3.173 2.753 1.908; F -4.812 1.415 1.499; O -1.502 1.127 0.462; H -4.020 -0.785 1.438; F 1.961 3.634 -1.969; C 2.682 3.099 -0.984; F 2.536 3.856 0.100; F 3.965 3.139 -1.346; C 2.195 1.667 -0.703; O 1.001 1.618 -0.334; C 3.082 0.611 -0.878; C 2.693 -0.694 -0.598; C 3.720 -1.827 -0.765; F 3.292 -2.689 -1.688; F 4.916 -1.378 -1.146; F 3.872 -2.483 0.381; O 1.574 -1.100 -0.214; H 4.090 0.809 -1.202; P -0.849 -0.289 -2.639; H -0.852 0.794 -3.546; H -2.191 -0.669 -2.867; H -0.283 -1.230 -3.529"}}, {"species": "Cu(hfac)2", "name": "bis(hexafluoroacetylacetonato)copper", "formula": "C10H2CuF12O4", "spin": "doublet", "⟨S²⟩_in_ωB97M-V": 0.752, "starts_relaxed": {"by the learned potential": 32, "by DFT, until clearly higher": 3}, "in_PBE0-D3(BJ)": {"bonds_to_the_centre": [{"ligand": "hfac", "count": 2, "binds": "by 2 of its 2 possible donor atoms", "distances_Å": {"Cu–O": [1.911, 1.911]}, "sum_of_those_bonds'_orders": 0.57, "ligand's_intrinsic_charge_e": -0.65}], "angles_degrees": {"O–Cu–O": [88, 92, 180]}, "centre's_charge_e": {"intrinsic": 1.3, "Bader": 1.28}, "centre's_intrinsic_spin_population": 0.69, "dipole_moment_D": 0.0, "highest_filled_level_eV": -8.12, "orbital_gap_eV": 4.75, "zero_point_energy_kJ_per_mol": 356.3, "entropy_at_298_K_J_per_mol_K": 715, "strongest_harmonic_infrared_bands_[cm⁻¹,km/mol]": [[1210, 984], [1241, 1064], [1278, 992], [1544, 457], [1695, 914]], "atoms_Å": "Cu 0.000 0.000 0.000; F -4.083 0.691 1.952; C -4.118 0.530 0.632; F -5.036 1.362 0.139; F -4.506 -0.715 0.370; C -2.723 0.782 0.035; O -1.848 0.007 0.487; C -2.563 1.794 -0.903; C -1.314 2.043 -1.458; C -1.168 3.169 -2.495; F -0.293 4.074 -2.063; F -0.723 2.670 -3.646; F -2.323 3.790 -2.732; O -0.235 1.451 -1.221; H -3.410 2.387 -1.202; F 0.293 -4.092 2.025; C 1.162 -3.189 2.472; F 2.317 -3.809 2.710; F 0.708 -2.704 3.625; C 1.311 -2.052 1.448; O 0.232 -1.460 1.210; C 2.563 -1.794 0.903; C 2.726 -0.773 -0.025; C 4.124 -0.511 -0.609; F 5.040 -1.346 -0.119; F 4.507 0.732 -0.328; F 4.098 -0.655 -1.931; O 1.851 0.003 -0.475; H 3.410 -2.388 1.201"}}, {"species": "PH3", "name": "phosphine", "formula": "H3P", "smiles": "P", "spin": "singlet"}], "run_times": ["search over shapes, conformers and spins, with the learned potential OrbMol-v2, 3 runs (4 to 33 atoms): 8 to 617 s each on 4 vCPUs (AMD EPYC).", "PBE0-D3(BJ) relaxations and vibrations, in the DFT code, 2 runs (29 to 33 atoms): 4,206 to 9,588 s each on 16 vCPUs (AMD EPYC).", "single points in four functionals, with PBE0's charges and bond orders, in the DFT code, 2 runs (29 to 33 atoms): 487 to 949 s each on 16 vCPUs (AMD EPYC).", "PBE0-D3(BJ) relaxations and vibrations, in the DFT code (4 atoms): 8 s on 4 vCPUs (AMD EPYC).", "single points in four functionals, with PBE0's charges and bond orders, in the DFT code (4 atoms): 8 s on 4 vCPUs (AMD EPYC).", "PBE0-D3(BJ) single points of the two unrelaxed fragments, in the DFT code (29 atoms): 50 s on 16 vCPUs (AMD EPYC)."]}